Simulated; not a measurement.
{"formula": "Hf2O(PO4)2", "space_group": "Cmce", "property": "quasiparticle band gap", "method": {"name": "G₀W₀ from r²SCAN, without phonons or spin–orbit coupling, but for the values that name the coupling", "program": "dft", "known_error": "In our tests on 47 oxides of early transition metals, G₀W₀ from r²SCAN was nearly always too wide: by 0.3 eV on average against ten band gaps, and by 1.2 against 37 edges of absorption. With Ti, V or Cr that is probably partly because our basis is incomplete."}, "notes": ["For the gap with spin–orbit coupling, each band edge is moved as the coupling moves it in r²SCAN.", "Excitons absorb light below this gap: by some tens of meV in a covalent semiconductor, by up to several tenths of an eV in an oxide, and by 1 to 4 eV where molecular ions or separate groups, such as NO₂⁻ or VO₄³⁻, hold them.", "The DFT code gives the quasiparticle levels, and our own scripts extrapolate them in plane waves and k-points and interpolate them onto a denser mesh of k-points.", "Coordinates of k are in the reciprocal axes of the conventional cell."], "caution": "Some of these results are doubtful; see the notes after them.", "values": {"band_gap_eV": 7.87, "gap_type": "indirect", "valence_top_at": "Γ", "conduction_bottom_at": "zone-boundary point k = (0.5, 0.5, 0.5)", "least_direct_gap_eV": 8.08, "least_direct_gap_at": "zone-boundary point k = (0.5, 0.5, 0.5)", "numerical_error_eV": 0.09, "quasiparticle_weight_at_valence_top": 0.79, "quasiparticle_weight_at_conduction_bottom": 0.83, "gap_between_the_same_states_in_r²SCAN_eV": 5.55, "gap_between_the_same_states_with_bare_exchange_eV": 16.2, "band_gap_with_spin_orbit_eV": 7.84, "least_direct_gap_with_spin_orbit_eV": 8.04}, "structure": {"cell": {"a": 6.61, "b": 8.661, "c": 11.864}, "sites": [["Hf", "8f", 0, 0.2059, 0.0621], ["P", "8f", 0, 0.1066, 0.3527], ["O", "4a", 0, 0, 0], ["O", "8f", 0, 0.0639, 0.6229], ["O", "8f", 0, 0.1383, 0.228], ["O", "16g", 0.1761, 0.1913, 0.415]], "relaxed_in": "r²SCAN", "starting_structure": "a calculated one from the Materials Cloud three-dimensional crystals database, as copied in the data set Massive Atomic Diversity"}, "ground_state": {"method": "r²SCAN", "program": "dft", "energy_above_hull_meV_per_atom": 5, "band_gap_eV": 5.55, "band_gap_with_spin_orbit_eV": 5.52, "magnetic_order": "none"}, "notes_on_the_results": {"notes": ["In r²SCAN the valence-band top is at the zone-boundary point k = (0, 0, 0.5), where G₀W₀'s band is too near its own top to tell which is higher.", "On 18 k-points, with the screening and the empty bands cut off at 100 eV, G₀W₀'s gap is an unconverged 7.47 eV. Extrapolating the mesh, from 12 and 18 points, changes that by −0.01 eV. Extrapolating the basis, by runs with harder PAW files and cutoffs of up to 260 eV on a coarser mesh, and by a remainder that is fitted to higher cutoffs in small cells, changes it by +0.41 eV. The numerical error is about ±0.09 eV, mostly from the basis.", "Leaving out phonons usually makes so wide a gap wider than the real one, but G₀W₀ itself can fall short here, and the two errors then partly cancel: against measured gaps with the phonons' narrowing removed, G₀W₀ from r²SCAN was 0.3 eV too narrow in MgO and 0.9 in LiF.", "The remaining notes are on the crystal's structure and ground state.", "The crystal lies 5 meV per atom above another structure of this formula, one from the Materials Project in space group C2/m."]}, "run_times": {"this_property": ["G₀W₀@r²SCAN quasiparticle energies with their ground state, 3 runs (26 atoms): from 25 s (12 k-points, 887 bands, 100 eV screening cutoff) to 61 s (18 k-points, 887 bands, 100 eV screening cutoff) on 16 vCPUs (Intel Xeon), summing to 2.1 min.", "G₀W₀@r²SCAN quasiparticle energies with their ground state, 2 runs (26 atoms, 3 k-points): 19 s (887 bands, 100 eV screening cutoff) and 78 s (946 bands, 105 eV screening cutoff) on 4 vCPUs (Intel Xeon).", "G₀W₀@r²SCAN quasiparticle energies with their ground state (26 atoms, 3 k-points, 3,349 bands, 260 eV screening cutoff): 1.9 min on 60 vCPUs (Intel Xeon).", "r²SCAN single point with band energies, 2 runs (26 atoms, 30 k-points): 12 s (bands at 1 k-point) and 39 s (bands at 8 k-points) on 4 vCPUs (Intel Xeon).", "r²SCAN+SOC single point with band energies (26 atoms, 30 k-points, with a search for the band edges over many further k-points): 40 s on 16 vCPUs (Intel Xeon).", "Together these used 2.8 vCPU-hours."]}}